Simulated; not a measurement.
{"formula": "Ce2Sn5", "space_group": "Cmmm", "property": "magnetic moments under pressure", "method": {"name": "r²SCAN, from cells of slightly less and more volume with the shape and atoms relaxed, at 0 K", "program": "dft", "known_error": "In our tests of r²SCAN on three strongly magnetic metals, the net moment's fall with pressure was within 12% of the measured one in two of them, but three times too small in YFe₂, and in 29 crystals whose d ln m/d ln V was 1 or more, another meta-GGA found no magnetic order in half, and typically differed by a factor of two in the rest."}, "notes": ["The values leave out spin–orbit coupling.", "The remaining notes are on the crystal's structure and ground state.", "r²SCAN leaves the 4f electron of trivalent Ce at the Fermi level, which can make an insulator a metal. A partly filled 4f shell has several states in r²SCAN, and a calculation can end in one that is up to 0.1 eV per atom above the lowest.", "r²SCAN can give a metal moments that are too large, or that the real one lacks, and can choose the wrong order."], "caution": "Some of these results are doubtful; see the notes after them.", "structure": {"cell": {"a": 4.575, "b": 35.619, "c": 4.689}, "sites": [["Ce", "4i", 0, 0.2983, 0], ["Ce", "4i", 0, 0.4322, 0], ["Sn", "2a", 0, 0, 0], ["Sn", "2c", 0.5, 0, 0.5], ["Sn", "4i", 0, 0.1361, 0], ["Sn", "4j", 0, 0.0712, 0.5], ["Sn", "4j", 0, 0.2224, 0.5], ["Sn", "4j", 0, 0.363, 0.5]], "relaxed_in": "r²SCAN", "starting_structure": "a calculated one from the Materials Project"}, "values": {"log_moment_slope_with_log_volume": null, "hydrostatic_bulk_modulus_GPa": null}, "ground_state": {"method": "r²SCAN", "program": "dft", "energy_above_hull_meV_per_atom": 0, "magnetic_order": "antiferromagnetic", "kind_of_order_is_decided_in_this_method": false}, "notes_on_the_results": {"notes": ["Under pressure the cell's shape doesn't follow smoothly, so the numbers that follow may be far off, and don't count as results. With 2% less and more volume (steps of 0.02 in ln V), and the shape and atoms relaxed, in the same magnetic order, the pressure changes by +1.04 and −1.06 GPa, which is a bulk modulus of 52.5 GPa. Each 1% of volume changes a by 0.20%, b by 0.51% and c by 0.29%. The integral of the spin density's size, which is 0.32 μB per atom, changes by −1.16% when squeezed and by +2.03% when stretched. Those make no single slope, as where the spin state changes. The squeezed side alone gives a d ln m/d ln V of 0.58 and the stretched side 1.01, and neither counts as a result.", "Its elastic constants didn't settle whether the structure is mechanically stable, and these results are for it with its symmetry kept.", "The remaining notes are on the crystal's structure and ground state.", "Learned potentials relaxed some other structures of this formula and put them higher, and DFT didn't calculate them, so one may still be lower.", "The magnetic order is undecided, since the lowest states are too close to rank with confidence."]}, "run_times": {"this_property": ["r²SCAN relaxation in a fixed cell, 9 runs (28 atoms, 147 k-points, spin-polarised): from 14 min (3 steps) to 26 min (6 steps) on 16 vCPUs, summing to 2.7 h."]}}